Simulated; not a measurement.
{"formula": "Ti6InGa2", "space_group": "P4_2/mnm", "property": "magnetic ground state among collinear orders", "method": {"name": "r²SCAN", "program": "dft", "known_error": "On metals with no moment on V to Ni or in an f shell in our tests, it told rightly whether a magnet has a net moment or is an antiferromagnet in 4 of 7, gave moments to 7 of 18 that have no magnetic order, and made weak magnets' moments several times too large. Its competing phases and elements may have used any of our builds. Put on one zero, their energies agreed within 0.13 meV per atom in nine of ten, but about one magnetic run in fifty ended in another state."}, "notes": ["The moments are spins alone, and a site's is that within a sphere whose radius is about 0.4 of its atom's shortest bond.", "A label such as Ti1 counts that element's sites, in the structure's order.", "r²SCAN can give a metal moments that are too large, or that the real one lacks, and can choose the wrong order."], "caution": "Some of these results are doubtful; see the notes after them.", "values": {"magnetic_order": "antiferromagnetic", "kind_of_order_is_decided_in_this_method": true, "net_moment_μB_per_formula_unit": 0.0, "site_moments_μB": {"Ti1": [0.83, -0.83], "Ti2": [0.56, -0.56, 0.26, -0.26]}, "list_of_orders": [{"order": "spins opposed in half of the Ti1–Ti2 pairs at 2.83 Å, half of the Ti2–Ti2 pairs at 2.84 Å, all at 2.86 Å and all of the Ti1–Ti1 pairs at 4.20 Å (0.3 to 0.7 μB on Ti)", "energy_meV_per_magnetic_atom": -14.4}, {"order": "the ground state's order (spins opposed in none of the Ti1–Ti2 pairs at 2.83 Å, half of the Ti2–Ti2 pairs at 2.84 Å, all at 2.86 Å and all of the Ti1–Ti1 pairs at 4.20 Å)", "energy_meV_per_magnetic_atom": -12.7}, {"order": "spins opposed in none of the Ti1–Ti2 pairs at 2.83 Å, half of the Ti2–Ti2 pairs at 2.84 Å, all at 2.86 Å and none of the Ti1–Ti1 pairs at 4.20 Å", "energy_meV_per_magnetic_atom": -11.5}, {"order": "parallel spins (0.7 μB on only 1/3 of the Ti)", "energy_meV_per_magnetic_atom": 0}]}, "structure": {"cell": {"a": 8.84, "c": 3.936}, "sites": [["Ti", "4f", 0.3314, 0.3314, 0], ["Ti", "8i", 0.0138, 0.6643, 0], ["In", "2a", 0, 0, 0], ["Ga", "4g", 0.3274, 0.6726, 0]], "relaxed_in": "r²SCAN", "starting_structure": "a calculated one from the Alexandria database"}, "ground_state": {"method": "r²SCAN", "program": "dft", "energy_above_hull_meV_per_atom": 75}, "notes_on_the_results": {"notes": ["By their coarse meshes of k-points, the list's energies can be several meV off.", "Spins are parallel out to 2.82 Å, and opposed in all of the Ti2–Ti2 pairs at 2.92 Å and in all of the Ti1–Ti2 pairs at 3.05 Å. That leaves out the Ti atoms with smaller moments.", "This is the lowest state found from 14 collinear starts. The list's distances and energies, per magnetic atom, are from rougher runs with fewer k-points, on the structure relaxed from parallel spins. With the two compared states relaxed and with the full k-points, this state lies 17.1 meV per magnetic atom below parallel spins. The order that is lowest in the list has no final run to set against this one, so the pattern of the opposed spins is in doubt. The list leaves out further states, from −11.4 up. The atoms that count as magnetic here are 2/3 of the Ti.", "In its magnetic order, a distortion shifts atoms by up to 0.02 Å, which is averaged out in the structure that is given."]}}